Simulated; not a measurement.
{"material": "amorphous B₅₄N₄₆ at 2.716 g/cm³", "family": "covalent amorphous films", "design": {"base": "B", "second": "N", "second_percent": 46, "third": null, "third_percent": 0, "fourth": null, "fourth_percent": 0, "packing": 77}, "nominal_atomic_percent": {"B": 54.0, "N": 46.0}, "method": "One cell of this glass, which learned potentials quenched from the melt and DFT then relaxed. One cell's values scatter about the glass's. Springs hindered gas molecules from forming while it was hot, and where there is Si they also hinder any O from bonding to C or H. The density is an input. So fast a quench leaves far more dangling bonds than a real film has, and the composition may really crystallise or unmix. VASP then calculated the cells in r²SCAN+rVV10 at one k-point, without spin. A learned potential proposes how the ions follow a strain or a field, and directions in which it slides are pinned. That can leave one cell's modulus a fifth too high. The moduli are Voigt's averages, an upper bound. Neighbours are counted within 0.4 Å of the sum of their covalent radii but not across four-membered rings, and their means are over the atoms other than hydrogen. The mean bond length averages each kind of bond's median, and leaves out bonds to hydrogen. The formation energy is from the elements' crystals and molecules, with no correction. The electrons' responses are plain r²SCAN's. The spectrum is of independent electrons on a finer mesh, with the empty bands raised by HSE06's shift. The index is at 633 nm, from ε∞ in a finite field, with that spectrum's dispersion.", "check_against_measurements": {"summary": "Against measurements on deposited films, at their measured densities, this method's mean error, and its root-mean-square error in a change, were: Young's modulus 15% high and 31% (9 cases, and 4 with no value); index 31% high and 76% (10 cases, and 7 with no value); dielectric constant κ 4% low and 23% (13 cases, and 1 with no value). Over amorphous materials of all sorts, they were 1% high and 2% for 50 bond lengths, and 1% high and 13% for 53 coordination numbers. The index did no better than predicting no change. No formation energy or thermal conductivity was compared.", "properties": {"Young's modulus": {"bar": "missed, with an error in a change of 31%, against a bar of 22% and 143% for predicting no change", "least_change_taken_as_resolved": "37%"}, "dielectric constant κ": {"bar": "missed, with an error in a change of 23%, against a bar of 15% and 40% for predicting no change", "least_change_taken_as_resolved": "27%"}, "mean bond length": {"bar": "missed, with an error in a change of 2.7% among films, against a bar of 2% and 22% for predicting no change", "least_change_taken_as_resolved": "4%"}, "mean coordination number": {"bar": "missed, with an error in a change of 13% (15% among films), against a bar of 10% and 69% for predicting no change", "least_change_taken_as_resolved": "17%"}}, "failed": {"refractive index": "an error in a change of 76%, against a bar of 3.5% and 18% for predicting no change"}}, "atoms_in_the_cell": {"B": 54, "N": 46}, "density_g_per_cm3": 2.716, "youngs_modulus_gpa": 363.066, "mean_coordination": 3.48, "mean_bond_length_angstrom": 1.543, "formation_energy_ev_per_atom": -0.812, "pressure_gpa": -2.804, "static_dielectric_constant": 9.138, "refractive_index": 2.283, "bulk_modulus_gpa": 204.873, "shear_modulus_gpa": 150.695, "electronic_dielectric_constant": 4.917, "hse06_gap_between_levels_at_gamma_ev": 2.698, "failures": [], "structure_from_the_learned_potential": {"cubic_cell_side_angstrom": 9.089, "positions_angstrom": {"B": [[7.144, 7.59, 0.487], [0.984, 4.698, 7.052], [1.117, 3.889, 0.292], [6.048, 8.099, 3.645], [4.134, 7.212, 7.865], [7.725, 5.046, 0.536], [0.47, 1.251, 6.263], [4.221, 0.868, 5.318], [5.303, 5.929, 0.645], [0.982, 3.361, 5.807], [2.333, 8.245, 0.334], [8.648, 6.84, 6.885], [4.919, 1.95, 1.477], [7.597, 4.41, 7.355], [7.533, 2.898, 1.709], [2.753, 7.43, 2.395], [7.815, 2.794, 4.309], [2.899, 4.6, 2.389], [4.075, 2.501, 7.095], [1.593, 1.46, 0.295], [2.89, 1.65, 5.8], [2.319, 6.225, 5.485], [6.242, 6.755, 6.367], [0.1, 4.843, 5.302], [4.856, 8.48, 1.099], [0.325, 6.156, 0.617], [1.357, 2.001, 4.198], [3.858, 8.234, 4.953], [6.832, 0.856, 0.409], [7.671, 7.622, 3.255], [0.841, 8.98, 2.989], [0.041, 8.872, 8.428], [7.886, 5.056, 3.078], [7.518, 0.812, 3.204], [4.34, 5.986, 3.695], [5.668, 4.676, 1.803], [1.78, 6.86, 7.931], [4.483, 5.193, 6.082], [5.206, 9.005, 6.389], [5.288, 1.523, 4.176], [1.572, 3.307, 7.68], [3.431, 3.209, 0.377], [4.105, 3.6, 3.26], [3.528, 4.972, 7.484], [6.279, 4.354, 4.668], [8.36, 2.227, 8.14], [3.165, 3.947, 4.456], [2.116, 8.481, 6.664], [7.506, 9.015, 6.801], [0.66, 6.629, 3.62], [5.982, 3.311, 8.694], [6.481, 2.288, 6.456], [2.892, 5.767, 0.7], [2.947, 1.509, 2.339]], "N": [[7.233, 4.398, 1.858], [5.935, 5.383, 5.821], [6.758, 4.633, 8.531], [0.63, 7.668, 7.433], [4.764, 7.454, 4.025], [6.342, 2.748, 4.913], [8.012, 4.327, 4.32], [7.77, 3.012, 7.013], [1.49, 7.69, 2.981], [2.903, 7.998, 7.957], [7.497, 7.536, 6.478], [5.478, 0.709, 0.944], [1.032, 5.894, 4.736], [3.253, 6.01, 2.422], [1.694, 1.151, 3.122], [0.126, 4.754, 0.642], [5.167, 7.571, 6.97], [2.816, 1.914, 0.949], [7.316, 2.264, 0.29], [1.82, 0.824, 6.376], [4.062, 5.925, 8.77], [6.399, 0.69, 6.532], [2.228, 2.942, 5.014], [8.693, 5.341, 6.824], [5.726, 7.357, 0.813], [8.381, 6.402, 3.11], [8.045, 6.525, 0.461], [7.684, 8.84, 0.105], [6.216, 0.458, 3.663], [3.393, 8.385, 1.476], [5.4, 2.733, 7.414], [2.143, 5.669, 7.016], [8.501, 8.875, 3.175], [7.796, 2.21, 2.891], [5.269, 4.716, 3.333], [4.32, 2.093, 2.854], [1.198, 0.124, 0.246], [3.124, 3.386, 7.9], [0.104, 2.127, 5.084], [8.664, 0.784, 7.357], [4.995, 3.282, 0.786], [1.709, 6.679, 0.379], [2.672, 7.689, 5.531], [2.489, 4.302, 0.949], [0.782, 2.531, 8.745], [3.527, 5.373, 4.929]]}}, "structure_relaxed_by_dft": {"cubic_cell_side_angstrom": 9.089, "positions_angstrom": {"B": [[7.146, 7.587, 0.477], [0.975, 4.724, 7.119], [1.102, 3.901, 0.19], [6.042, 8.13, 3.683], [4.148, 7.253, 7.862], [7.727, 5.057, 0.555], [0.434, 1.276, 6.256], [4.237, 0.955, 5.424], [5.28, 5.92, 0.652], [0.934, 3.312, 5.878], [2.354, 8.272, 0.332], [8.662, 6.865, 6.869], [4.945, 1.947, 1.505], [7.582, 4.447, 7.364], [7.52, 2.917, 1.696], [2.767, 7.393, 2.401], [7.808, 2.801, 4.295], [3.031, 4.636, 2.256], [4.148, 2.44, 7.096], [1.585, 1.464, 0.309], [2.776, 1.524, 5.637], [2.326, 6.181, 5.5], [6.257, 6.785, 6.353], [0.098, 4.829, 5.318], [4.855, 8.469, 1.107], [0.326, 6.147, 0.614], [1.301, 2.004, 4.168], [3.833, 8.236, 4.966], [6.827, 0.858, 0.415], [7.671, 7.641, 3.263], [0.842, 8.972, 2.974], [0.049, 8.891, 8.439], [7.88, 5.07, 3.088], [7.51, 0.821, 3.209], [4.334, 5.976, 3.739], [5.663, 4.682, 1.837], [1.797, 6.891, 7.923], [4.53, 5.182, 6.129], [5.223, 9.065, 6.418], [5.305, 1.579, 4.241], [1.555, 3.257, 7.619], [3.448, 3.184, 0.351], [4.053, 3.602, 3.225], [3.543, 4.937, 7.484], [6.291, 4.375, 4.664], [8.364, 2.239, 8.145], [3.197, 3.883, 4.528], [2.071, 8.452, 6.633], [7.518, 9.036, 6.823], [0.662, 6.62, 3.627], [6.013, 3.302, 8.72], [6.523, 2.309, 6.452], [2.828, 5.72, 0.473], [2.949, 1.533, 2.342]], "N": [[7.212, 4.416, 1.868], [5.965, 5.394, 5.843], [6.749, 4.648, 8.546], [0.651, 7.688, 7.412], [4.774, 7.475, 4.075], [6.343, 2.764, 4.91], [8.016, 4.333, 4.332], [7.812, 3.052, 7.011], [1.491, 7.676, 2.974], [2.912, 8.024, 7.955], [7.517, 7.567, 6.454], [5.485, 0.704, 0.967], [1.042, 5.856, 4.736], [3.275, 6.006, 2.559], [1.682, 1.161, 3.11], [0.128, 4.748, 0.672], [5.165, 7.596, 6.943], [2.81, 1.922, 0.946], [7.301, 2.277, 0.284], [1.759, 0.762, 6.272], [4.065, 5.923, 8.729], [6.427, 0.722, 6.54], [2.202, 2.91, 5.028], [8.696, 5.374, 6.846], [5.723, 7.344, 0.787], [8.362, 6.416, 3.134], [8.052, 6.532, 0.473], [7.68, 8.843, 0.096], [6.219, 0.478, 3.726], [3.397, 8.35, 1.462], [5.441, 2.741, 7.417], [2.156, 5.666, 7.036], [8.502, 8.884, 3.192], [7.775, 2.218, 2.868], [5.292, 4.739, 3.364], [4.33, 2.089, 2.874], [1.199, 0.127, 0.266], [3.137, 3.337, 7.816], [0.061, 2.121, 5.044], [8.67, 0.814, 7.372], [4.995, 3.257, 0.788], [1.706, 6.662, 0.356], [2.677, 7.654, 5.528], [2.516, 4.321, 0.854], [0.775, 2.522, 8.748], [3.545, 5.305, 4.985]]}}, "run_times": ["melt and quenches on learned NEPs in LAMMPS, and an anneal on PET-MAD-S 1.6, 6 runs (100 atoms): 4,124 to 7,313 s each on 4 vCPUs (AMD EPYC).", "r²SCAN+rVV10 relaxation in VASP, 6 runs (100 atoms): 320 to 1,009 s each on 16 vCPUs (AMD EPYC, Intel Xeon).", "r²SCAN response to a field in VASP, 4 runs (100 atoms): 469 to 837 s each on 16 vCPUs (AMD EPYC, Intel Xeon).", "r²SCAN+rVV10 force constants in VASP, with no result, 2 runs: 237 to 371 s each on 16 vCPUs (AMD EPYC).", "r²SCAN+rVV10 elastic constants in VASP, 6 runs (100 atoms): 488 to 1,103 s each on 16 vCPUs (AMD EPYC, Intel Xeon).", "HSE06 levels in VASP, 4 runs (100 atoms): 52 to 82 s each on 16 vCPUs (AMD EPYC, Intel Xeon).", "r²SCAN optical spectrum in VASP, 4 runs (100 atoms): 179 to 389 s each on 16 vCPUs (AMD EPYC, Intel Xeon).", "r²SCAN+rVV10 force constants in VASP, 2 runs (100 atoms): 428 to 520 s each on 16 vCPUs (AMD EPYC, Intel Xeon)."]}